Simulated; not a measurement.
{"formula": "Cs2VF6", "space_group": "Immm", "property": "Bader charges", "method": {"name": "r²SCAN+U (U = 1 eV on V), with Bader's analysis of the density", "program": "our DFT code", "known_error": "In our tests on over 100 crystals, our DFT code's and VASP's mean charges of an element differed by 0.01 e in the median, and by about 0.3 e at most, in perchlorates, where our DFT code's match a calculation with all the electrons."}, "notes": ["A Bader charge is not an oxidation state: in a salt it's usually smaller, and in an alloy it also counts how the atoms share the space.", "Our own script averages the atoms' charges, and gives any maximum of the density on a bond between two like atoms of a non-metal or metalloid to those atoms.", "The remaining notes are on the crystal's structure and ground state.", "In our tests on five chlorides and bromides, the gap in r²SCAN with a U was up to 1.5 eV too narrow. We have tested no fluoride, whose gap may be several eV too narrow.", "r²SCAN+U can choose the wrong magnetic order, or give one to a crystal that really has none.", "A U can give moments to a compound with one d electron that really has none, as it does the metal SrVO₃, and VO₂, whose ions really pair.", "With a U, an order of the d orbitals can distort a crystal far more than it really does."], "caution": "The crystal's structure or ground state is in some doubt; see the notes after the results.", "structure": {"cell": {"a": 6.29, "b": 6.319, "c": 9.144}, "sites": [["Cs", "4i", 0, 0, 0.2495], ["V", "2b", 0, 0.5, 0.5], ["F", "4j", 0.5, 0, 0.2045], ["F", "8n", 0.2962, 0.2089, 0]], "relaxed_in": "r²SCAN+U (U = 1 eV on V)", "starting_structure": "a calculated one from the Materials Cloud three-dimensional crystals database, as copied in the data set Massive Atomic Diversity"}, "values": {"mean_charges_e": {"Cs": 0.94, "V": 2.42, "F": -0.72}, "mean_basin_volumes_Å3": {"Cs": 35.0, "V": 6.4, "F": 16.0}}, "ground_state": {"method": "r²SCAN+U", "program": "our DFT code", "energy_above_hull_meV_per_atom": 0, "magnetic_order": "ferromagnetic", "kind_of_order_is_decided_in_this_method": false}, "notes_on_the_results": {"notes": ["The basins leave out 5% of the cell, where the density is under 0.001 electrons per bohr³.", "The remaining notes are on the crystal's structure and ground state.", "The crystal's structure is within 0.1 Å of space group I4/mmm.", "The crystal's relaxation began in space group Fm-3m with 9 atoms in the primitive cell, and didn't keep that symmetry.", "The magnetic order is undecided, since the lowest states are too close to rank with confidence.", "The gap depends on the order: in r²SCAN+U and on the same k-points, another state, with opposed spins and no net moment, has a gap that is 0.08 eV wider."]}, "run_times": {"this_property": ["Our DFT code, r²SCAN+U single point with Bader charges (9 atoms, 6×6×6 k-mesh, spin-polarised): 39 s on 4 vCPUs (AMD EPYC)."]}}